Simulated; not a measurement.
{"formula": "Sc2Pd3Zn", "space_group": "P-3m1", "property": "optical response and colour of a metal", "method": {"name": "r²SCAN", "program": "dft", "known_error": "In our tests on 21 metals, its reflectance near 633 nm missed the measured one by 4 percentage points in the median, but by 19 to 28 in copper, TiN and AuAl₂, and in an earlier test by 38 in VN."}, "notes": ["The spectrum is that of independent particles, without local fields or spin–orbit coupling. The free electrons' damping isn't calculated, but taken as 0.1 eV. The transitions between bands are smeared by 0.1 eV, and their lifetimes, which would smooth peaks and dips, are left out.", "A reflectance is a flat surface's at normal incidence, and the colour is that of its mirror reflection in daylight. They and ε are means over polarisations. The film is free-standing and has that mean ε, and the sunlight is AM1.5G. The sphere is far smaller than the wavelength, and a value for a range is a mean over photon energy. The dip is the lowest clear local minimum from 390 to 750 nm, and its place is only rough.", "The lowest plasmon is taken as the first energy at which ε₁ rises through zero with an ε₂ under 2, or under 5 if that zero is sharp. The strongest peak of energy loss can lie far higher. Over 8 eV ε₁ often grazes zero, so the plasmon can be many eV wide, and another zero could have counted. Its energy hasn't been tested against measurement."], "values": {"unscreened_plasma_energy_of_free_electrons_eV": 4.73, "least_unscreened_plasma_energy_over_polarisations_eV": 4.57, "polarisation_of_plasmon_and_onset": "none, as they are those of the mean ε", "lowest_plasmon_eV": 11.63, "interband_onset_eV": null, "reflectance_percent": {"450 nm": 30, "550 nm": 38, "633 nm": 55, "650 nm": 60}, "permittivity_at_633_nm": {"ε1": -4.6, "ε2": 5.5}, "dip_in_reflectance": {"wavelength_nm": 440, "reflectance_percent": 30}, "interband_ε2": {"0.5 eV": 112, "0.75 eV": 37, "1 eV": 19, "1.25 eV": 14, "1.5 eV": 8.3, "2 eV": 5.4, "3 eV": 7.2, "5 eV": 11}, "plasmonic_quality_−ε1/ε2_at_633_nm": 0.83, "colour_CIELAB": {"L*": 70, "a*": 9, "b*": 14, "C*": 16}, "sunlight_absorbed_by_an_opaque_piece_percent": 35, "daylight_through_a_10_nm_film_percent": 54, "width_of_hyperbolic_range_eV": 0.0, "absorption_of_a_small_sphere_in_water_um2_per_um3": {"400 to 700 nm": 28, "700 to 1350 nm": 4.9}, "mean_interband_ε2_from_800_to_2500_nm": 29}, "structure": {"cell": {"a": 4.548, "c": 11.04}, "sites": [["Sc", "1a", 0, 0, 0], ["Sc", "1b", 0, 0, 0.5], ["Sc", "2d", "1/3", "2/3", 0.1819], ["Pd", "2c", 0, 0, 0.253], ["Pd", "2d", "1/3", "2/3", 0.4254], ["Pd", "2d", "1/3", "2/3", 0.9163], ["Zn", "2d", "1/3", "2/3", 0.6675]], "relaxed_in": "r²SCAN", "starting_structure": "a calculated one from the Alexandria database"}, "ground_state": {"method": "r²SCAN", "program": "dft", "energy_above_hull_meV_per_atom": 19, "magnetic_order": "none"}, "notes_on_the_results": {"notes": ["The free electrons' plasma energy is 4.73 eV (4.6 across c and 5.0 along c). The mean ε₁ first rises through zero at 2.35 eV, but with an ε₂ of 6.5 that is too damped to count as a plasmon. The lowest zero that is sharp, or has little loss, is the plasmon at 11.63 eV.", "Up to 8 eV, the mean ε₂ of the transitions between bands has a local peak of 12 at 4.8 eV. It is already over 1 at 0.3 eV, the lowest energy that is looked at, so no onset is given. A clear window, in which it stays under 1 just above the plasmon, is looked for only where the plasmon lies under 5 eV.", "At 633 nm, by axis, ε is −2.9 + 5.3i across c and −7.9 + 6.1i along c. Depending on the polarisation, it reflects 48% across c and 69% along c, a contrast of 21 points.", "Between 0.5 and 5 eV, a small sphere of it in water absorbs with its most prominent peak at 2.16 eV, where its cross-section for each volume is 35 μm² per μm³ and ε is −4.0 + 5.3i for the polarisation that absorbs most. By 5 eV that cross-section has risen further, to 46. The sphere's plasmon needs ε₁ near −3.5 and a small ε₂.", "From 2.25 eV to 2.51 eV, ε₁ is negative for one polarisation and positive for another. But to count as hyperbolic it has to be larger in size than ε₂ in both, and no such range is 0.05 eV wide. Within that stretch it comes nearest at 2.41 eV, where ε is 0.91 + 7.1i across c and −0.83 + 6.0i along c."]}, "run_times": {"this_property": ["r²SCAN single point with independent-particle optics (12 atoms, 400 k-points, 200 bands, k·p interpolation between the k-points): 3.0 min on 4 vCPUs (AMD EPYC)."]}}